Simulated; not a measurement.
{"series": "Reduction of Mo(VI) with 1 × L, at a net charge of −1, to Mo(V), with a proton for each electron", "what_changes": "the ligand L", "about": "These values are gathered from the members' own records, and the series may have further members that aren't given here. A pair of members is compared in the methods that have both. The methods disagree on it if two put it in opposite orders, each by more than any stated margin, and it's otherwise too close to tell if one is within that margin. Signs are counted likewise. A percentage is null where the mean size is within the margin. Agreement between methods doesn't show that they're right.", "quantities": [{"quantity": "standard potential against the hydrogen electrode, in V, with 12 outer waters", "methods_and_checks": ["Single points in def2-TZVPD and SMD water, with any CCSD(T) in a local approximation (DLPNO) and near its basis limit, on B3LYP-D4's structures and vibrations of the lowest forms that a learned potential proposed, at 25 °C. Any CCSD(T) has ωB97M-V's outer waters. All methods share their arrangements, which scatter by about 6 kJ/mol a solute, so small differences between members may be chance. Against 76 potentials that were measured, or follow from measured constants, ωB97M-V's values with 12 outer waters were 0.20 V off on average (34% of their mean size), with a mean error of +0.12. The other methods' average misses were: PBE0-D3(BJ) 0.19, r²SCAN-D4 0.31, CCSD(T) 0.08 (on 12). Between like-charged cases that differ only in the ion or the ligand, the 104 changes were off by 35% of their measured mean size, and 96% of the 83 of 0.2 V or more had the right sign. Within one oxidation state, the 46 changes were off by 14% of their measured mean size, and 100% of the 35 of 0.2 V or more had the right sign. The check of ωB97M-V, whose marks were 0.3 V, 50% and 85%, was passed."], "members": [{"member": "chloride", "note": "[MoO₃Cl]⁻ + 2 H₂O + H⁺ + e⁻ ⇌ [MoOCl(OH)₃(H₂O)]⁻.", "ωB97M-V": 0.44, "PBE0-D3(BJ)": 0.09, "r²SCAN-D4": -0.07}, {"member": "fluoride", "note": "[MoO₃F(H₂O)₂]⁻ + H⁺ + e⁻ ⇌ [MoOF(OH)₃(H₂O)]⁻.", "ωB97M-V": 0.26, "PBE0-D3(BJ)": 0.08, "r²SCAN-D4": -0.27}], "agreement": {"margin": 0.05, "all methods": {"on_each_member's_sign": {"agree": 0, "disagree": 2}, "on_each_pair's_order": {"agree": 0, "disagree": 0, "too_close_to_tell": 1}}, "PBE0-D3(BJ) against ωB97M-V": {"on_each_member's_sign": {"agree": 2, "disagree": 0}, "on_each_pair's_order": {"agree": 0, "disagree": 0, "too_close_to_tell": 1}, "mean_difference": -0.265, "mean_absolute_difference_as_percent_of_the_mean_size": 75.7, "mean_absolute_difference_in_changes_between_members_as_percent_of_their_mean_size": 94.4}, "r²SCAN-D4 against ωB97M-V": {"on_each_member's_sign": {"agree": 0, "disagree": 2}, "on_each_pair's_order": {"agree": 1, "disagree": 0}, "mean_difference": -0.52, "mean_absolute_difference_as_percent_of_the_mean_size": 148.6, "mean_absolute_difference_in_changes_between_members_as_percent_of_their_mean_size": 11.1}}}, {"quantity": "standard potential against the hydrogen electrode, in V, with no outer waters", "methods_and_checks": ["Single points in def2-TZVPD and SMD water, with any CCSD(T) in a local approximation (DLPNO) and near its basis limit, on B3LYP-D4's structures and vibrations of the lowest forms that a learned potential proposed, at 25 °C. Each species' form was chosen by ωB97M-V, allowing for outer waters, and so needn't be its lowest without them, or in another method. Against 76 potentials that were measured, or follow from measured constants, ωB97M-V's values with no outer waters were 0.47 V off on average (83% of their mean size), with a mean error of +0.43. The other methods' average misses were: PBE0-D3(BJ) 0.36, r²SCAN-D4 0.27, LC-ωPBE-D3(BJ) 0.44, CCSD(T) 0.29 (on 12). Between like-charged cases that differ only in the ion or the ligand, the 104 changes were off by 29% of their measured mean size, and 99% of the 83 of 0.2 V or more had the right sign. Within one oxidation state, the 46 changes were off by 18% of their measured mean size, and 100% of the 35 of 0.2 V or more had the right sign. The check of ωB97M-V, whose marks were 0.3 V, 50% and 85%, was missed."], "members": [{"member": "chloride", "note": "[MoO₃Cl]⁻ + 2 H₂O + H⁺ + e⁻ ⇌ [MoOCl(OH)₃(H₂O)]⁻.", "ωB97M-V": 0.05, "PBE0-D3(BJ)": -0.2, "r²SCAN-D4": -0.42, "LC-ωPBE-D3(BJ)": 0.09}, {"member": "fluoride", "note": "[MoO₃F(H₂O)]⁻ + H₂O + H⁺ + e⁻ ⇌ [MoOF(OH)₃(H₂O)]⁻.", "ωB97M-V": 0.1, "PBE0-D3(BJ)": -0.11, "r²SCAN-D4": -0.39, "LC-ωPBE-D3(BJ)": 0.16}], "agreement": {"margin": 0.05, "all methods": {"on_each_member's_sign": {"agree": 0, "disagree": 2}, "on_each_pair's_order": {"agree": 0, "disagree": 0, "too_close_to_tell": 1}}, "PBE0-D3(BJ) against ωB97M-V": {"on_each_member's_sign": {"agree": 0, "disagree": 1, "too_close_to_tell": 1}, "on_each_pair's_order": {"agree": 0, "disagree": 0, "too_close_to_tell": 1}, "mean_difference": -0.23, "mean_absolute_difference_as_percent_of_the_mean_size": 306.7, "mean_absolute_difference_in_changes_between_members_as_percent_of_their_mean_size": null}, "r²SCAN-D4 against ωB97M-V": {"on_each_member's_sign": {"agree": 0, "disagree": 1, "too_close_to_tell": 1}, "on_each_pair's_order": {"agree": 0, "disagree": 0, "too_close_to_tell": 1}, "mean_difference": -0.48, "mean_absolute_difference_as_percent_of_the_mean_size": 640.0, "mean_absolute_difference_in_changes_between_members_as_percent_of_their_mean_size": null}, "LC-ωPBE-D3(BJ) against ωB97M-V": {"on_each_member's_sign": {"agree": 1, "disagree": 0, "too_close_to_tell": 1}, "on_each_pair's_order": {"agree": 0, "disagree": 0, "too_close_to_tell": 1}, "mean_difference": 0.05, "mean_absolute_difference_as_percent_of_the_mean_size": 66.7, "mean_absolute_difference_in_changes_between_members_as_percent_of_their_mean_size": null}}}]}